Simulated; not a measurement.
{"material": "A free film of rock salt (Fm-3m) MgO with (110) faces, 10 layers of cations thick, in a 2×2 cell, at its crystal's own lattice, with 2 × (NH3 taken up) on each face of the cell", "series": ["A free film of rock salt (Fm-3m) MgO with (110) faces, 10 layers of cations thick, in a 2×2 cell, at its crystal's own lattice, with both faces ended alike. What changes is the ending.", "A free film of rock salt (Fm-3m) MgO with (110) faces, 10 layers of cations thick, in a 2×2 cell, at its crystal's own lattice, with n × (NH3 taken up) on each face of the cell. What changes is the number n."], "method": "Plane-wave PAW DFT in VASP 6.6.1, with static nuclei and a 600 eV cutoff, on a neutral periodic film of Mg40O40H12N4 with 14 Å of vacuum and a dipole correction. It was cut from the crystal's r²SCAN+rVV10 structure (indexed on a cell of 4.187, 4.187 and 4.187 Å at 90.0°, 90.0° and 90.0°), with a face of 5.921 × 8.374 Å at 90.0°. Energies are on a 3×1 k-mesh that is shifted off Γ. Levels are on a 3×2 one with Γ, which can miss a band's edge, and so are HSE06's energies, as differences from r²SCAN+rVV10's. One-shot HSE06 is HSE06's energy and levels on r²SCAN+rVV10's orbitals, without self-consistency. There is no vibrational energy, substrate or electrode. The learned potential PET-MAD, with an electrostatic term of ours, relaxed 608 arrangements of a face on 1 cut of the crystal, with the inside held, and then 48 whole films. With its steps, r²SCAN+rVV10 relaxed 3 structures, and this is the lowest that keeps the phase. The others ended +0.08 and +0.27 eV from it. No larger cell was searched, and no other phase unless the film fell into it. Its cations were cut only as they can be in the face's smallest cell. Every atom was free, with no symmetry. The other functionals' values are single points on that structure and on its crystal's. By our own marks, a film keeps its phase if at most a twentieth of its middle layers' bonds break, as few are new, and as vectors they lie within 0.35 Å of the crystal's on average. A bond that moves by over 1.2 Å counts as broken.", "known_errors": ["r²SCAN+rVV10's adsorption energies of water, with no vibrations, against 10 heats measured on oxides' powders: 39% off on average (our mark is 25%), and 10 are too large in size; the changes between them are 59% off (mark 50%), and 26 of 33 go the right way. This missed our marks.", "r²SCAN+rVV10's adsorption energies of water and ammonia, with no vibrations, against 6 from thermal desorption off single faces of TiO2 and MgO: 24% off on average (our mark is 25%), and 5 are too large in size; the changes between them are 40% off (mark 50%), and 6 of 6 go the right way. This met our marks.", "r²SCAN+rVV10's surface energies with water, against 7 measured on powders: 62% off on average (our mark is 25%), and 0 are too large in size; the changes between them are 92% off (mark 50%), and 13 of 17 go the right way. This missed our marks.", "The crystals' ionisation energies in HSE06, one-shot or self-consistent, against 9 from photoemission on oxides and GaN: 7% off on average (our mark is 10%), and 3 are too large in size; the changes between them are 71% off (mark 50%), and 24 of 27 go the right way. This missed our marks.", "A search with twice the effort, from another seed, found a lower form, by over 0.02 J/m², in 3 of 34 films with an ending or moved ions that keep their phase. The largest gain was 0.09 J/m², or 8% of their mean surface energy.", "The records give the forms so found, but a film with no such start may have missed as much.", "With hydrogen on the faces, the levels depend on which of several nearly tied arrangements is lowest. In 33 of our first 94 watered films with several forms, those within 0.1 eV of each other differed by over 0.5 eV in the vacuum's step, and by up to 1.9 eV, or 30% of an ionisation energy.", "In PBEsol, Quantum ESPRESSO's energies for each area differ from VASP's by 1.1% on average, in 82 of our bare films.", "On average over the 12 of our bare MgO films that had both, one-shot HSE06 differs from self-consistent HSE06 by 0.3% in the energy for each area, +0.18 eV (+3.1%) in the ionisation energy and +0.05 eV (+1.3%) in the gap."], "thickness_at_the_crystal's_density_nm": 1.48, "r²SCAN+rVV10_phase": "Of the 144 bonds that its middle has as cut, it has broken 0, and it has made 0 new. As vectors they lie 0.02 Å from the crystal's. The coordination there is 6.0. So it keeps its phase.", "energies": {"about": "The film's energy over that of its crystal and the gases, for the area of its two faces, so it's their mean. The cell takes up 4 NH3, as free molecules at 0 K.", "surface_energy_J_per_m2": {"r²SCAN+rVV10": 1.396, "r²SCAN": 1.298, "PBEsol": 1.231, "LDA": 1.182, "one-shot HSE06": 1.261, "spread_as_percent_of_the_main_value": 15}, "the_compound's_usual_phase": "rock salt (Fm-3m)", "the_film's_energy_over_that_phase's_crystal_and_the_gases_meV_per_cation": {"r²SCAN+rVV10": 216.0, "r²SCAN": 200.9, "PBEsol": 190.4, "LDA": 183.0, "one-shot HSE06": 195.2}, "coverage": "4.03 × (NH3 taken up) per nm²", "energy_of_the_change_from_the_bare_film_eV": {"for": "each (NH3 taken up)", "r²SCAN+rVV10": -2.024, "r²SCAN": -1.888, "PBEsol": -1.755, "LDA": -2.117, "one-shot HSE06": -1.778, "methods_agree_on_the_sign": "yes"}}, "r²SCAN+rVV10_stress": {"about": "The film's stress beyond its crystal's, as the mean of its two faces. It's positive where a face would shrink, and x is along the cell's first axis.", "surface_stress_N_per_m": {"xx": -2.8, "yy": 0.48, "xy": 0.0}}, "levels_eV": {"the_top's_vacuum_over_the_bottom's": {"r²SCAN+rVV10": -0.01, "r²SCAN": -0.01, "PBEsol": -0.01, "LDA": -0.01}, "about_the_edges": "Against the vacuum beside each face. The film's own edges are its last filled and first empty levels, wherever in the film they lie. The crystal's edges are those of the bulk, placed by the mean potential at the middle layers' cations, so they leave out surface states and confinement.", "the_film's_own_edges": {"r²SCAN+rVV10": {"top": {"ionisation_energy": 5.39, "electron_affinity": 1.5}, "bottom": {"ionisation_energy": 5.4, "electron_affinity": 1.51}, "gap": 3.89}, "one-shot HSE06": {"top": {"ionisation_energy": 6.22, "electron_affinity": 1.36}, "bottom": {"ionisation_energy": 6.23, "electron_affinity": 1.37}, "gap": 4.86}}, "the_crystal's_edges": {"r²SCAN+rVV10": {"top": {"ionisation_energy": 5.77, "electron_affinity": 0.02}, "bottom": {"ionisation_energy": 5.77, "electron_affinity": 0.02}, "gap": 5.75}, "one-shot HSE06": {"top": {"ionisation_energy": 6.55, "electron_affinity": -0.05}, "bottom": {"ionisation_energy": 6.55, "electron_affinity": -0.05}, "gap": 6.6}}, "change_in_the_crystal's_ionisation_energy_from_the_bare_film_as_the_faces'_mean": {"r²SCAN+rVV10": -0.04, "one-shot HSE06": -0.04, "methods_agree_on_the_sign": "too close to tell"}}, "r²SCAN+rVV10_structure": {"about": "Coordinations are Hoppe's effective ones, with their weighted bond lengths. An anion's charge is Bader's, with its hydrogens'. A face's anions are those down to 1.2 Å under its outer layer of cations.", "space_group_within_0.05_A": "P-1", "its_cut_leaves_two_like_faces": true, "the_crystal": {"coordination": 6.0, "bond_A": 2.093, "bader_charge_e": 1.67, "anions": ["4 O on 6 cations at 2.09 Å, -1.67 e"]}, "layers_of_cations_from_the_top": {"coordination": [4.7, 5.9, 6.0, 6.0, 6.0, 6.0, 6.0, 6.0, 5.9, 4.7], "bond_A": [2.061, 2.068, 2.096, 2.092, 2.094, 2.094, 2.092, 2.096, 2.068, 2.061], "bader_charge_e": [1.66, 1.67, 1.67, 1.67, 1.67, 1.67, 1.67, 1.67, 1.67, 1.66]}, "spacings_between_them_A": [1.441, 1.493, 1.479, 1.481, 1.481, 1.481, 1.479, 1.493, 1.441], "their_changes_from_the_crystal's_percent": [-2.7, 0.9, -0.1, 0.0, 0.1, 0.0, -0.1, 0.9, -2.7], "each_face's_anions_and_any_foreign_ones_inside": {"top": ["2 NH2 on 2 cations at 2.09 Å, -0.81 e", "2 O on 4 cations at 1.97 Å, -1.63 e", "2 OH on 4 cations at 2.15 Å, -0.88 e"], "bottom": ["2 NH2 on 2 cations at 2.09 Å, -0.81 e", "2 O on 4 cations at 1.97 Å, -1.63 e", "2 OH on 4 cations at 2.15 Å, -0.88 e"]}, "cell_A": [[5.921, 0.0, 0.0], [0.0, 8.374, 0.0], [0.0, 0.0, 31.6]], "fractional_positions": {"H": "0.7217 0.0943 0.7790; 0.7774 0.5945 0.7790; 0.7213 0.4062 0.7789; 0.7777 0.9061 0.7789; 0.5644 0.7502 0.7370; 0.9335 0.2502 0.7370; 0.6834 0.5004 0.2630; 0.3144 0.0004 0.2630; 0.4705 0.3446 0.2211; 0.4708 0.6563 0.2210; 0.5269 0.8445 0.2210; 0.5266 0.1564 0.2210", "N": "0.7492 0.5005 0.7593; 0.7496 0.0005 0.7593; 0.4989 0.7504 0.2406; 0.4987 0.2504 0.2406", "Mg": "0.5151 0.0169 0.7100; 0.5149 0.4839 0.7099; 0.9833 0.5169 0.7099; 0.9835 0.9839 0.7099; 0.2527 0.2504 0.6656; 0.2456 0.7504 0.6656; 0.7441 0.2504 0.6631; 0.7540 0.7504 0.6631; 0.4983 0.0003 0.6171; 0.4983 0.5005 0.6171; 0.9997 0.5003 0.6171; 0.9997 0.0005 0.6171; 0.2492 0.2504 0.5704; 0.2487 0.7503 0.5704; 0.7493 0.7504 0.5701; 0.7486 0.2503 0.5701; 0.4989 0.5002 0.5235; 0.4991 0.0005 0.5235; 0.9987 0.0002 0.5234; 0.9988 0.5005 0.5234; 0.2491 0.2505 0.4766; 0.2490 0.7501 0.4766; 0.7489 0.7505 0.4765; 0.7487 0.2501 0.4765; 0.4986 0.5003 0.4298; 0.4993 0.0003 0.4298; 0.9988 0.0003 0.4295; 0.9992 0.5003 0.4295; 0.2484 0.2502 0.3829; 0.2484 0.7504 0.3829; 0.7498 0.7502 0.3829; 0.7498 0.2504 0.3829; 0.4942 0.5003 0.3369; 0.5040 0.0003 0.3369; 0.0026 0.5003 0.3344; 0.9955 0.0003 0.3344; 0.2648 0.2668 0.2900; 0.2649 0.7338 0.2900; 0.7332 0.7669 0.2900; 0.7331 0.2338 0.2900", "O": "0.5023 0.7507 0.7089; 0.9959 0.2506 0.7089; 0.5005 0.2504 0.7070; 0.9977 0.7504 0.7070; 0.2492 0.5004 0.6667; 0.2492 0.0004 0.6667; 0.7492 0.0004 0.6626; 0.7491 0.5004 0.6626; 0.4973 0.7504 0.6178; 0.0008 0.2504 0.6178; 0.4978 0.2504 0.6161; 0.0003 0.7504 0.6161; 0.2489 0.5004 0.5707; 0.2489 0.0004 0.5706; 0.7490 0.0004 0.5702; 0.7490 0.5004 0.5701; 0.4988 0.7503 0.5236; 0.9992 0.2503 0.5235; 0.4987 0.2503 0.5232; 0.9992 0.7503 0.5231; 0.2487 0.5003 0.4769; 0.7491 0.0003 0.4767; 0.2487 0.0003 0.4765; 0.7491 0.5003 0.4764; 0.4990 0.7503 0.4299; 0.4990 0.2503 0.4298; 0.9990 0.2503 0.4294; 0.9990 0.7503 0.4293; 0.2478 0.5003 0.3839; 0.7503 0.0003 0.3839; 0.2473 0.0003 0.3821; 0.7508 0.5003 0.3821; 0.4991 0.7503 0.3373; 0.4990 0.2503 0.3373; 0.9990 0.2503 0.3333; 0.9991 0.7503 0.3333; 0.2505 0.5003 0.2930; 0.7477 0.0003 0.2930; 0.2523 0.0004 0.2911; 0.7458 0.5003 0.2911"}}, "run_times": ["a search of the faces with the learned potential PET-MAD, 5 runs (20 to 96 atoms): 69 to 521 s each on 16 vCPUs (AMD EPYC, Intel Xeon).", "relaxations with the learned potential PET-MAD (96 atoms): 32 s on 8 vCPUs (Intel Xeon).", "a film's PBEsol single point in Quantum ESPRESSO (20 atoms): 116 s on 16 vCPUs (AMD EPYC).", "a crystal's PBEsol single point in Quantum ESPRESSO (2 atoms): 17 s on 8 vCPUs (AMD EPYC)."]}